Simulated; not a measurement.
{"pair": "Na–Rb", "atomic_numbers": [11, 37], "series": ["Short-range repulsion between Na and another atom", "Short-range repulsion between Rb and another atom"], "about": "The energy of two neutral atoms as they're pushed together, over that of the separate atoms in the same method. It sets how an ion scatters and slows in plasma etching, sputtering and implantation. Each value is that of the lowest electronic state found with the nuclei at rest. A real collision can be too fast to stay in that state, and can eject electrons, and in a solid the neighbours change the last few eV.", "method": "All-electron calculations in PySCF, spin-unrestricted, with scalar relativity (spin-free X2C), Gaussian nuclei, density fitting and no spin–orbit coupling. The basis is Dyall's uncontracted all-electron triple-zeta one, to which we added even-tempered diffuse functions, and d and f functions in its gaps. It has no counterpoise correction. Of the functionals, r²SCAN is the main one, and only ωB97M-V has a term for dispersion.", "search": "At each distance r²SCAN searched the spins and the numbers of filled σ, π, δ and φ orbitals, in the like double-zeta basis, with real orbitals and the symmetry C2v. It moved one electron at a time, tried the neighbouring distances' configurations and orbitals, and tried opposite spins on the two atoms. The other methods ranked up to twelve of its configurations within 2 eV of its lowest, in that basis. Its own lowest few and each of theirs were then run in the triple-zeta basis, where each method gives its lowest. They all start from r²SCAN's orbitals, so they can miss a state that it puts higher or lacks, as where Hartree–Fock would part the two spins further, or slide into another of the same symmetry. No solution's stability was tested, so one may be a saddle point, and too high. For each free atom, up to eight within 2 eV were run in every method. A d-block atom was also run from every high-spin filling of its s and d orbitals, and of their hybrids. Under about 100 eV, Hartree–Fock then made a like search of its own for the pair, and gives the lower of its two results. MP2 and CCSD(T) weren't run on that search's states.", "correlated_methods": "CCSD(T) is unrestricted MP2 in the triple-zeta basis, plus the difference between CCSD(T) and MP2 in the double-zeta one, without its highest empty orbitals. For the pair it's the lowest over the configurations that are lowest in r²SCAN, ωB97M-V or MP2. A run with an amplitude over 0.6 has broken down, and isn't counted, for the pair or for an atom. CCSD(T) also needs the same Hartree–Fock determinant in both bases. So under 100 eV it isn't given where a jump in the difference between their MP2 correlation energies suggests otherwise, as at about 0.2% of points. MP2 and CCSD(T) correlate the outer 36 of the 48 electrons, and are given only at distances where a gap still lies between those and the rest. In MP2 tests of four heavy pairs that freeze shallow shells, that raised the repulsion by up to 4% at 20 to 110 eV, and by up to 16% at a few eV.", "formulas": "ZBL, Kr–C and Molière aren't calculations of this pair. They're the general screened Coulomb formulas that simulators of sputtering and implantation use, with the last two on Firsov's screening length, as in SDTrimSP's manual (Mutzke et al., report IPP 2019-02).", "numerical_checks": "A sample of 89 pairs was searched again, about twice as widely. Atoms with open d shells are the hardest to search, and there is one such atom in 39 of those pairs, and two in 14. Of the sample's 1845 distances, the second search was over 0.05 eV lower at 5 (at worst by 0.08 eV, for Mg–La at 2.2 Å, or 4% of its energy of 2.11 eV), and the first at 4 (at worst by 0.12 eV, for Br–Zr at 2 Å, or 7.1% of its energy of -1.67 eV). At 24 test geometries of 12 pairs, a much finer grid, exact integrals on the same density, and dropping fewer nearly dependent functions each moved r²SCAN's repulsion by at most 0.004 eV, and at most 0.7%.", "lab_check": "This sort of pair hasn't been checked against measurements, which we have only for pairs of noble gases. Pairs of noble gases missed our check against 26 curves of 14 pairs, which were fitted to the scattering of fast beams between 1954 and 1974, and mostly come from one review (Leonas, Sov. Phys. Usp. 15, 266 (1973)). At the middles of those curves, from 0.4 to 78 eV, r²SCAN's closest approach is off by a mean 5.4% (the mark was 5%, the signed mean is +3.7% and the worst 13%), CCSD(T)'s by 5.4% and the ZBL formula's by 9.7%. In its changes between pairs, of a mean 0.61 Å, r²SCAN is off by 21% (the mark was a third), with the right sign in 219 of the 222 over 0.1 Å.", "free_atoms_in_r²SCAN": {"Na": {"spin": 1, "highest_filled_level_eV": -3.11}, "Rb": {"spin": 1, "highest_filled_level_eV": -2.49}}, "energies_eV": [{"distance_Å": 0.2, "r²SCAN": 7809.9, "LDA": 7795.3, "PBE0": 7807.8, "ωB97M-V": 7811.3, "Hartree–Fock": 7821.0, "MP2": 7813.4, "CCSD(T)": 7814.2, "ZBL": 7663.7, "Kr–C": 7691.8, "Molière": 7443.8}, {"distance_Å": 0.25, "r²SCAN": 4907.6, "LDA": 4896.1, "PBE0": 4906.2, "ωB97M-V": 4909.2, "Hartree–Fock": 4917.7, "MP2": 4910.2, "CCSD(T)": 4910.9, "ZBL": 4769.4, "Kr–C": 4839.8, "Molière": 4766.2}, {"distance_Å": 0.3, "r²SCAN": 3215.2, "LDA": 3205.2, "PBE0": 3213.7, "ωB97M-V": 3215.9, "Hartree–Fock": 3222.9, "MP2": 3216.4, "CCSD(T)": 3216.8, "ZBL": 3138.5, "Kr–C": 3221.4, "Molière": 3256.8}, {"distance_Å": 0.35, "r²SCAN": 2190.2, "LDA": 2181.5, "PBE0": 2188.7, "ωB97M-V": 2190.7, "Hartree–Fock": 2196.1, "MP2": 2190.9, "CCSD(T)": 2191.0, "ZBL": 2152.3, "Kr–C": 2230.9, "Molière": 2329.8}, {"distance_Å": 0.4, "r²SCAN": 1551.0, "LDA": 1543.3, "PBE0": 1549.7, "ωB97M-V": 1551.4, "Hartree–Fock": 1556.2, "MP2": 1551.6, "CCSD(T)": 1551.7, "ZBL": 1524.4, "Kr–C": 1591.8, "Molière": 1722.8}, {"distance_Å": 0.45, "r²SCAN": 1138.3, "LDA": 1131.3, "PBE0": 1137.2, "ωB97M-V": 1138.7, "Hartree–Fock": 1143.5, "MP2": 1139.0, "CCSD(T)": 1139.1, "ZBL": 1108.2, "Kr–C": 1163.1, "Molière": 1305.3}, {"distance_Å": 0.5, "r²SCAN": 858.7, "LDA": 852.5, "PBE0": 858.0, "ωB97M-V": 859.3, "Hartree–Fock": 864.4, "MP2": 859.7, "CCSD(T)": 859.9, "ZBL": 823.1, "Kr–C": 866.7, "Molière": 1007.2}, {"distance_Å": 0.6, "r²SCAN": 502.5, "LDA": 497.7, "PBE0": 502.0, "ωB97M-V": 503.0, "Hartree–Fock": 507.4, "MP2": 503.2, "CCSD(T)": 503.4, "ZBL": 477.7, "Kr–C": 504.5, "Molière": 623.3}, {"distance_Å": 0.7, "r²SCAN": 296.4, "LDA": 293.2, "PBE0": 296.1, "ωB97M-V": 297.0, "Hartree–Fock": 299.3, "MP2": 296.9, "CCSD(T)": 296.8, "ZBL": 292.0, "Kr–C": 308.7, "Molière": 399.6}, {"distance_Å": 0.8, "r²SCAN": 182.3, "LDA": 179.5, "PBE0": 182.0, "ωB97M-V": 182.3, "Hartree–Fock": 184.3, "MP2": 182.1, "CCSD(T)": 181.9, "ZBL": 185.5, "Kr–C": 196.3, "Molière": 262.3}, {"distance_Å": 0.9, "r²SCAN": 118.2, "LDA": 115.9, "PBE0": 118.0, "ωB97M-V": 118.2, "Hartree–Fock": 120.2, "MP2": 118.1, "CCSD(T)": 117.9, "ZBL": 121.4, "Kr–C": 128.5, "Molière": 175.1}, {"distance_Å": 1.0, "r²SCAN": 80.58, "LDA": 78.48, "PBE0": 80.33, "ωB97M-V": 80.43, "Hartree–Fock": 82.49, "MP2": 80.53, "CCSD(T)": 80.35, "ZBL": 81.35, "Kr–C": 86.17, "Molière": 118.5}, {"distance_Å": 1.1, "r²SCAN": 56.73, "LDA": 54.83, "PBE0": 56.5, "ωB97M-V": 56.54, "Hartree–Fock": 58.66, "MP2": 56.72, "CCSD(T)": 56.59, "ZBL": 55.62, "Kr–C": 58.83, "Molière": 80.95}, {"distance_Å": 1.2, "r²SCAN": 40.43, "LDA": 38.69, "PBE0": 40.22, "ωB97M-V": 40.21, "Hartree–Fock": 42.32, "MP2": 40.41, "CCSD(T)": 40.33, "ZBL": 38.69, "Kr–C": 40.74, "Molière": 55.79}, {"distance_Å": 1.3, "r²SCAN": 28.79, "LDA": 27.21, "PBE0": 28.58, "ωB97M-V": 28.54, "Hartree–Fock": 30.54, "MP2": 28.71, "CCSD(T)": 28.67, "ZBL": 27.33, "Kr–C": 28.54, "Molière": 38.72}, {"distance_Å": 1.4, "r²SCAN": 20.4, "LDA": 19.01, "PBE0": 20.22, "ωB97M-V": 20.14, "Hartree–Fock": 21.97, "MP2": 20.28, "CCSD(T)": 20.24, "ZBL": 19.59, "Kr–C": 20.18, "Molière": 27.03}, {"distance_Å": 1.5, "r²SCAN": 14.41, "LDA": 13.21, "PBE0": 14.26, "ωB97M-V": 14.16, "Hartree–Fock": 15.81, "MP2": 14.28, "CCSD(T)": 14.23, "ZBL": 14.22, "Kr–C": 14.38, "Molière": 18.97}, {"distance_Å": 1.6, "r²SCAN": 10.2, "LDA": 9.156, "PBE0": 10.07, "ωB97M-V": 9.947, "Hartree–Fock": 11.44, "MP2": 10.06, "CCSD(T)": 10.0, "ZBL": 10.44, "Kr–C": 10.3, "Molière": 13.37}, {"distance_Å": 1.8, "r²SCAN": 5.193, "LDA": 4.406, "PBE0": 5.108, "ωB97M-V": 4.954, "Hartree–Fock": 6.202, "MP2": 5.079, "CCSD(T)": 4.989, "ZBL": 5.824, "Kr–C": 5.371, "Molière": 6.719}, {"distance_Å": 2.0, "r²SCAN": 2.741, "LDA": 2.11, "PBE0": 2.667, "ωB97M-V": 2.504, "Hartree–Fock": 3.607, "MP2": 2.653, "CCSD(T)": 2.54, "ZBL": 3.373, "Kr–C": 2.842, "Molière": 3.418}, {"distance_Å": 2.2, "r²SCAN": 1.478, "LDA": 0.935, "PBE0": 1.398, "ωB97M-V": 1.232, "Hartree–Fock": 2.26, "MP2": 1.411, "CCSD(T)": 1.283, "ZBL": 2.017, "Kr–C": 1.521, "Molière": 1.757}, {"distance_Å": 2.4, "r²SCAN": 0.762, "LDA": 0.268, "PBE0": 0.667, "ωB97M-V": 0.502, "Hartree–Fock": 1.493, "MP2": 0.708, "CCSD(T)": 0.573, "ZBL": 1.238, "Kr–C": 0.821, "Molière": 0.91}, {"distance_Å": 2.6, "r²SCAN": 0.312, "LDA": -0.15, "PBE0": 0.2, "ωB97M-V": 0.034, "Hartree–Fock": 1.004, "MP2": 0.265, "CCSD(T)": 0.125, "ZBL": 0.776, "Kr–C": 0.447, "Molière": 0.475}, {"distance_Å": 2.8, "r²SCAN": 0.007, "LDA": -0.426, "PBE0": -0.117, "ωB97M-V": -0.283, "Hartree–Fock": 0.663, "MP2": -0.032, "CCSD(T)": -0.175, "ZBL": 0.494, "Kr–C": 0.244, "Molière": 0.249}, {"distance_Å": 3.0, "r²SCAN": -0.204, "LDA": -0.602, "PBE0": -0.332, "ωB97M-V": -0.493, "Hartree–Fock": 0.416, "MP2": -0.231, "CCSD(T)": -0.378, "ZBL": 0.319, "Kr–C": 0.134, "Molière": 0.132}], "closest_approach": {"about": "The turning point of a head-on collision with that energy in the centre-of-mass frame, by interpolating each method's energies.", "values": [{"energy_eV": 1, "distance_Å": {"r²SCAN": 2.322, "LDA": 2.185, "PBE0": 2.297, "ωB97M-V": 2.253, "Hartree–Fock": 2.602, "MP2": 2.304, "CCSD(T)": 2.268, "ZBL": 2.49, "Kr–C": 2.336, "Molière": 2.371}, "formulas'_errors_in_%_of_r²SCAN's_distance": {"ZBL": 7.2, "Kr–C": 0.6, "Molière": 2.1}, "of_the_methods_but_Hartree–Fock": {"spread_in_%_of_r²SCAN's_distance": 5.9, "against_ZBL": "all stop the atoms closer together"}}, {"energy_eV": 3, "distance_Å": {"r²SCAN": 1.971, "LDA": 1.905, "PBE0": 1.963, "ωB97M-V": 1.947, "Hartree–Fock": 2.076, "MP2": 1.961, "CCSD(T)": 1.95, "ZBL": 2.045, "Kr–C": 1.983, "Molière": 2.039}, "formulas'_errors_in_%_of_r²SCAN's_distance": {"ZBL": 3.7, "Kr–C": 0.6, "Molière": 3.4}, "of_the_methods_but_Hartree–Fock": {"spread_in_%_of_r²SCAN's_distance": 3.3, "against_ZBL": "all stop the atoms closer together"}}, {"energy_eV": 10, "distance_Å": {"r²SCAN": 1.606, "LDA": 1.576, "PBE0": 1.602, "ωB97M-V": 1.598, "Hartree–Fock": 1.642, "MP2": 1.602, "CCSD(T)": 1.6, "ZBL": 1.614, "Kr–C": 1.609, "Molière": 1.684}, "formulas'_errors_in_%_of_r²SCAN's_distance": {"ZBL": 0.5, "Kr–C": 0.2, "Molière": 4.9}, "of_the_methods_but_Hartree–Fock": {"spread_in_%_of_r²SCAN's_distance": 1.9, "against_ZBL": "all stop the atoms closer together"}}, {"energy_eV": 30, "distance_Å": {"r²SCAN": 1.288, "LDA": 1.272, "PBE0": 1.286, "ωB97M-V": 1.286, "Hartree–Fock": 1.305, "MP2": 1.287, "CCSD(T)": 1.287, "ZBL": 1.273, "Kr–C": 1.286, "Molière": 1.371}, "formulas'_errors_in_%_of_r²SCAN's_distance": {"ZBL": -1.2, "Kr–C": -0.2, "Molière": 6.4}, "of_the_methods_but_Hartree–Fock": {"spread_in_%_of_r²SCAN's_distance": 1.2, "against_ZBL": "they disagree on the sign"}}, {"energy_eV": 100, "distance_Å": {"r²SCAN": 0.942, "LDA": 0.937, "PBE0": 0.942, "ωB97M-V": 0.942, "Hartree–Fock": 0.947, "MP2": 0.942, "CCSD(T)": 0.942, "ZBL": 0.948, "Kr–C": 0.962, "Molière": 1.044}, "formulas'_errors_in_%_of_r²SCAN's_distance": {"ZBL": 0.6, "Kr–C": 2.1, "Molière": 10.8}, "of_the_methods_but_Hartree–Fock": {"spread_in_%_of_r²SCAN's_distance": 0.6, "against_ZBL": "all stop the atoms closer together"}}, {"energy_eV": 300, "distance_Å": {"r²SCAN": 0.698, "LDA": 0.695, "PBE0": 0.697, "ωB97M-V": 0.698, "Hartree–Fock": 0.7, "MP2": 0.698, "CCSD(T)": 0.698, "ZBL": 0.694, "Kr–C": 0.706, "Molière": 0.768}, "formulas'_errors_in_%_of_r²SCAN's_distance": {"ZBL": -0.5, "Kr–C": 1.2, "Molière": 10.0}, "of_the_methods_but_Hartree–Fock": {"spread_in_%_of_r²SCAN's_distance": 0.4, "against_ZBL": "all stop the atoms farther apart"}}, {"energy_eV": 1000, "distance_Å": {"r²SCAN": 0.4726, "LDA": 0.4714, "PBE0": 0.4725, "ωB97M-V": 0.4727, "Hartree–Fock": 0.4736, "MP2": 0.4728, "CCSD(T)": 0.4728, "ZBL": 0.4669, "Kr–C": 0.4753, "Molière": 0.501}, "formulas'_errors_in_%_of_r²SCAN's_distance": {"ZBL": -1.2, "Kr–C": 0.6, "Molière": 6.1}, "of_the_methods_but_Hartree–Fock": {"spread_in_%_of_r²SCAN's_distance": 0.3, "against_ZBL": "all stop the atoms farther apart"}}, {"energy_eV": 3000, "distance_Å": {"r²SCAN": 0.3087, "LDA": 0.3083, "PBE0": 0.3086, "ωB97M-V": 0.3087, "Hartree–Fock": 0.309, "MP2": 0.3087, "CCSD(T)": 0.3087, "ZBL": 0.3057, "Kr–C": 0.3093, "Molière": 0.3117}, "formulas'_errors_in_%_of_r²SCAN's_distance": {"ZBL": -1.0, "Kr–C": 0.2, "Molière": 1.0}, "of_the_methods_but_Hartree–Fock": {"spread_in_%_of_r²SCAN's_distance": 0.2, "against_ZBL": "all stop the atoms farther apart"}}]}, "momentum_transfer_cross_section": {"about": "The classical scattering integral of 1 − cos θ over the impact area, at that energy in the centre-of-mass frame, by our own quadrature. A calculated curve counts only where it's positive, so the pair's attraction is left out. The nuclear stopping is the energy that the moving atom loses to one at rest, integrated over the impact area, and so is that area times half its loss in a head-on collision. It's for the elements' mean masses, and leaves out electronic stopping.", "values": [{"energy_eV": 100, "area_Å²": {"r²SCAN": 3.43, "LDA": 3.38, "PBE0": 3.43, "ωB97M-V": 3.43, "Hartree–Fock": 3.48, "MP2": 3.44, "CCSD(T)": 3.43, "ZBL": 3.4, "Kr–C": 3.5, "Molière": 4.08}, "formulas'_errors_in_%_of_r²SCAN's_area": {"ZBL": -1.1, "Kr–C": 2.0, "Molière": 18.8}, "nuclear_stopping": {"Na on Rb": {"energy_in_the_laboratory_eV": 127, "eV_Å²": {"r²SCAN": 146.0, "ZBL": 144.0}}, "Rb on Na": {"energy_in_the_laboratory_eV": 472, "eV_Å²": {"r²SCAN": 541.0, "ZBL": 536.0}}}}, {"energy_eV": 300, "area_Å²": {"r²SCAN": 1.88, "LDA": 1.87, "PBE0": 1.88, "ωB97M-V": 1.88, "Hartree–Fock": 1.89, "MP2": 1.88, "CCSD(T)": 1.88, "ZBL": 1.89, "Kr–C": 1.96, "Molière": 2.32}, "formulas'_errors_in_%_of_r²SCAN's_area": {"ZBL": 0.4, "Kr–C": 3.9, "Molière": 23.3}, "nuclear_stopping": {"Na on Rb": {"energy_in_the_laboratory_eV": 381, "eV_Å²": {"r²SCAN": 239.0, "ZBL": 241.0}}, "Rb on Na": {"energy_in_the_laboratory_eV": 1415, "eV_Å²": {"r²SCAN": 890.0, "ZBL": 894.0}}}}, {"energy_eV": 1000, "area_Å²": {"r²SCAN": 0.924, "LDA": 0.919, "PBE0": 0.923, "ωB97M-V": 0.925, "Hartree–Fock": 0.928, "MP2": 0.925, "CCSD(T)": 0.925, "ZBL": 0.898, "Kr–C": 0.932, "Molière": 1.07}, "formulas'_errors_in_%_of_r²SCAN's_area": {"ZBL": -2.7, "Kr–C": 0.8, "Molière": 16.2}, "nuclear_stopping": {"Na on Rb": {"energy_in_the_laboratory_eV": 1269, "eV_Å²": {"r²SCAN": 392.0, "ZBL": 381.0}}, "Rb on Na": {"energy_in_the_laboratory_eV": 4718, "eV_Å²": {"r²SCAN": 1460.0, "ZBL": 1420.0}}}}, {"energy_eV": 3000, "area_Å²": {"r²SCAN": 0.416, "LDA": 0.414, "PBE0": 0.416, "ωB97M-V": 0.416, "Hartree–Fock": 0.417, "MP2": 0.416, "CCSD(T)": 0.416, "ZBL": 0.408, "Kr–C": 0.421, "Molière": 0.449}, "formulas'_errors_in_%_of_r²SCAN's_area": {"ZBL": -1.8, "Kr–C": 1.4, "Molière": 8.1}, "nuclear_stopping": {"Na on Rb": {"energy_in_the_laboratory_eV": 3807, "eV_Å²": {"r²SCAN": 529.0, "ZBL": 519.0}}, "Rb on Na": {"energy_in_the_laboratory_eV": 14153, "eV_Å²": {"r²SCAN": 1970.0, "ZBL": 1930.0}}}}]}, "electronic_states": {"about": "In r²SCAN. The screening is the energy as a share of the bare nuclei's repulsion. The spin is the excess of electrons with one spin over those with the other, or 2S. Where S² is well over S(S + 1), the determinant mixes several spin states, and its spin needn't be the true ground state's. Other methods' spins are given where their lowest configuration's differs. A dipole is positive if the second atom's end is. The next configuration's energy is over the lowest's, and is given only where one that was run lies within 1 eV. It has to differ in its numbers of σ, π, δ or φ electrons, or of doubly filled orbitals.", "values": [{"distance_Å": 0.2, "screening": 0.267, "electrons": "21 σ, 20 π, 7 δ", "spin": 2, "S²": 2.0, "highest_filled_level_eV": -4.18, "dipole_D": -0.17, "starts_tried": 13}, {"distance_Å": 0.25, "screening": 0.209, "electrons": "21 σ, 20 π, 7 δ", "spin": 2, "S²": 2.0, "highest_filled_level_eV": -3.4, "dipole_D": 0.13, "next_configuration_eV": 0.4, "starts_tried": 20}, {"distance_Å": 0.3, "screening": 0.165, "electrons": "22 σ, 20 π, 6 δ", "spin": 0, "S²": 1.0, "highest_filled_level_eV": -4.5, "dipole_D": 2.35, "spin_in_other_methods": {"LDA": 2, "PBE0": 2, "ωB97M-V": 2, "Hartree–Fock": 2, "MP2": 2, "CCSD(T)": 2}, "next_configuration_eV": 0.85, "starts_tried": 12}, {"distance_Å": 0.35, "screening": 0.131, "electrons": "22 σ, 20 π, 6 δ", "spin": 0, "S²": 1.0, "highest_filled_level_eV": -4.37, "dipole_D": 2.8, "spin_in_other_methods": {"LDA": 2, "PBE0": 2, "ωB97M-V": 2, "Hartree–Fock": 2, "MP2": 2, "CCSD(T)": 2}, "next_configuration_eV": 0.8, "starts_tried": 17}, {"distance_Å": 0.4, "screening": 0.106, "electrons": "22 σ, 20 π, 6 δ", "spin": 0, "S²": 1.0, "highest_filled_level_eV": -3.96, "dipole_D": 3.18, "spin_in_other_methods": {"LDA": 2, "PBE0": 2, "ωB97M-V": 2, "Hartree–Fock": 2, "MP2": 2, "CCSD(T)": 2}, "next_configuration_eV": 0.78, "starts_tried": 18}, {"distance_Å": 0.45, "screening": 0.0874, "electrons": "22 σ, 20 π, 6 δ", "spin": 0, "S²": 1.0, "highest_filled_level_eV": -3.69, "dipole_D": 3.39, "spin_in_other_methods": {"LDA": 2, "PBE0": 2, "ωB97M-V": 2, "Hartree–Fock": 2, "MP2": 2, "CCSD(T)": 2}, "next_configuration_eV": 0.78, "starts_tried": 16}, {"distance_Å": 0.5, "screening": 0.0733, "electrons": "22 σ, 20 π, 6 δ", "spin": 0, "S²": 1.0, "highest_filled_level_eV": -3.32, "dipole_D": 3.3, "spin_in_other_methods": {"LDA": 2, "PBE0": 2, "ωB97M-V": 2, "Hartree–Fock": 2, "MP2": 2, "CCSD(T)": 2}, "next_configuration_eV": 0.77, "starts_tried": 17}, {"distance_Å": 0.6, "screening": 0.0514, "electrons": "22 σ, 20 π, 6 δ", "spin": 0, "S²": 1.0, "highest_filled_level_eV": -2.15, "dipole_D": 1.65, "spin_in_other_methods": {"LDA": 2, "PBE0": 2, "ωB97M-V": 2, "Hartree–Fock": 2, "MP2": 2, "CCSD(T)": 2}, "next_configuration_eV": 0.67, "starts_tried": 18}, {"distance_Å": 0.7, "screening": 0.0354, "electrons": "23 σ, 20 π, 5 δ", "spin": 2, "S²": 2.0, "highest_filled_level_eV": -2.73, "dipole_D": 2.3, "next_configuration_eV": 0.58, "starts_tried": 19}, {"distance_Å": 0.8, "screening": 0.0249, "electrons": "23 σ, 20 π, 5 δ", "spin": 2, "S²": 2.0, "highest_filled_level_eV": -2.08, "dipole_D": 2.21, "spin_in_other_methods": {"LDA": 0, "PBE0": 0, "ωB97M-V": 0, "MP2": 0, "CCSD(T)": 0}, "next_configuration_eV": 0.01, "starts_tried": 16}, {"distance_Å": 0.9, "screening": 0.0182, "electrons": "24 σ, 20 π, 4 δ", "spin": 0, "S²": 0.0, "highest_filled_level_eV": -3.26, "dipole_D": 2.71, "spin_in_other_methods": {"Hartree–Fock": 2}, "next_configuration_eV": 0.42, "starts_tried": 12}, {"distance_Å": 1.0, "screening": 0.0137, "electrons": "24 σ, 20 π, 4 δ", "spin": 0, "S²": 0.0, "highest_filled_level_eV": -3.32, "dipole_D": 2.6, "next_configuration_eV": 0.67, "starts_tried": 12}, {"distance_Å": 1.1, "screening": 0.0106, "electrons": "24 σ, 20 π, 4 δ", "spin": 0, "S²": 0.0, "highest_filled_level_eV": -3.37, "dipole_D": 2.59, "next_configuration_eV": 0.92, "starts_tried": 12}, {"distance_Å": 1.2, "screening": 0.00828, "electrons": "24 σ, 20 π, 4 δ", "spin": 0, "S²": 0.0, "highest_filled_level_eV": -3.37, "dipole_D": 2.72, "starts_tried": 12}, {"distance_Å": 1.3, "screening": 0.00639, "electrons": "24 σ, 20 π, 4 δ", "spin": 0, "S²": 0.0, "highest_filled_level_eV": -3.34, "dipole_D": 2.9, "starts_tried": 12}, {"distance_Å": 1.4, "screening": 0.00487, "electrons": "24 σ, 20 π, 4 δ", "spin": 0, "S²": 0.0, "highest_filled_level_eV": -3.29, "dipole_D": 3.01, "starts_tried": 12}, {"distance_Å": 1.5, "screening": 0.00369, "electrons": "24 σ, 20 π, 4 δ", "spin": 0, "S²": 0.0, "highest_filled_level_eV": -3.24, "dipole_D": 3.07, "starts_tried": 12}, {"distance_Å": 1.6, "screening": 0.00278, "electrons": "24 σ, 20 π, 4 δ", "spin": 0, "S²": 0.0, "highest_filled_level_eV": -3.2, "dipole_D": 3.08, "starts_tried": 12}, {"distance_Å": 1.8, "screening": 0.0016, "electrons": "24 σ, 20 π, 4 δ", "spin": 0, "S²": 0.0, "highest_filled_level_eV": -3.14, "dipole_D": 3.03, "starts_tried": 12}, {"distance_Å": 2.0, "screening": 0.000935, "electrons": "24 σ, 20 π, 4 δ", "spin": 0, "S²": 0.0, "highest_filled_level_eV": -3.09, "dipole_D": 2.98, "next_configuration_eV": 0.99, "starts_tried": 12}, {"distance_Å": 2.2, "screening": 0.000555, "electrons": "24 σ, 20 π, 4 δ", "spin": 0, "S²": 0.0, "highest_filled_level_eV": -3.05, "dipole_D": 2.97, "next_configuration_eV": 0.96, "starts_tried": 12}, {"distance_Å": 2.4, "screening": 0.000312, "electrons": "24 σ, 20 π, 4 δ", "spin": 0, "S²": 0.0, "highest_filled_level_eV": -3.0, "dipole_D": 3.01, "next_configuration_eV": 0.93, "starts_tried": 12}, {"distance_Å": 2.6, "screening": 0.000138, "electrons": "24 σ, 20 π, 4 δ", "spin": 0, "S²": 0.0, "highest_filled_level_eV": -2.95, "dipole_D": 3.09, "next_configuration_eV": 0.9, "starts_tried": 12}, {"distance_Å": 2.8, "screening": 3.36e-06, "electrons": "24 σ, 20 π, 4 δ", "spin": 0, "S²": 0.0, "highest_filled_level_eV": -2.89, "dipole_D": 3.19, "next_configuration_eV": 0.87, "starts_tried": 12}, {"distance_Å": 3.0, "screening": -0.000104, "electrons": "24 σ, 20 π, 4 δ", "spin": 0, "S²": 0.0, "highest_filled_level_eV": -2.84, "dipole_D": 3.32, "next_configuration_eV": 0.83, "starts_tried": 12}]}, "convergence_with_the_basis": [{"distance_Å": 0.3, "r²SCAN_eV": {"double_zeta": 3241.2, "triple_zeta": 3215.2, "quadruple_zeta": 3213.4}, "triple_over_quadruple_in_%": 0.1}, {"distance_Å": 0.7, "r²SCAN_eV": {"double_zeta": 298.0, "triple_zeta": 296.4, "quadruple_zeta": 296.2}, "triple_over_quadruple_in_%": 0.1}, {"distance_Å": 1.3, "r²SCAN_eV": {"double_zeta": 28.94, "triple_zeta": 28.79, "quadruple_zeta": 28.76}, "triple_over_quadruple_in_%": 0.1}, {"distance_Å": 2.0, "r²SCAN_eV": {"double_zeta": 2.732, "triple_zeta": 2.741, "quadruple_zeta": 2.734}, "triple_over_quadruple_in_%": 0.2}], "against_VASP": {"about": "How close VASP's PAW files can come. These are other runs than those above: r²SCAN without spin and with Fermi smearing of 0.3 eV, for the pair and its atoms, so that both codes treat spin and occupations alike. The values are free energies. VASP had its PBE-made files, a cubic box of 11 Å and the stated cutoff. Its error is against PySCF with all electrons, and includes those of its frozen cores, its overlapping spheres, its cutoff and its box, and that of PySCF's basis. The box's reached 3.5% in tests with Cs, at 3 eV. VASP's error is given as a percentage only where the all-electron repulsion is over 3 eV. A null is a run that didn't converge or finish, as VASP's may not where its spheres overlap far.", "values": [{"distance_Å": 0.8, "all_electrons_eV": 182.1, "VASP_eV": {"Na and Rb_pv at 400 eV": 19.58, "Na_pv and Rb_sv at 400 eV": 186.7, "Na_sv_GW and Rb_sv_GW at 900 eV": 224.2}, "error_in_%": {"Na and Rb_pv at 400 eV": -89.3, "Na_pv and Rb_sv at 400 eV": 2.5, "Na_sv_GW and Rb_sv_GW at 900 eV": 23.1}}, {"distance_Å": 0.9, "all_electrons_eV": 118.2, "VASP_eV": {"Na and Rb_pv at 400 eV": 13.65, "Na_pv and Rb_sv at 400 eV": 128.7, "Na_sv_GW and Rb_sv_GW at 900 eV": 155.1}, "error_in_%": {"Na and Rb_pv at 400 eV": -88.5, "Na_pv and Rb_sv at 400 eV": 8.9, "Na_sv_GW and Rb_sv_GW at 900 eV": 31.2}}, {"distance_Å": 1.0, "all_electrons_eV": 80.66, "VASP_eV": {"Na and Rb_pv at 400 eV": 11.29, "Na_pv and Rb_sv at 400 eV": 95.21, "Na_sv_GW and Rb_sv_GW at 900 eV": 103.9}, "error_in_%": {"Na and Rb_pv at 400 eV": -86.0, "Na_pv and Rb_sv at 400 eV": 18.0, "Na_sv_GW and Rb_sv_GW at 900 eV": 28.9}}, {"distance_Å": 1.1, "all_electrons_eV": 56.85, "VASP_eV": {"Na and Rb_pv at 400 eV": 10.71, "Na_pv and Rb_sv at 400 eV": 70.23, "Na_sv_GW and Rb_sv_GW at 900 eV": 68.82}, "error_in_%": {"Na and Rb_pv at 400 eV": -81.2, "Na_pv and Rb_sv at 400 eV": 23.5, "Na_sv_GW and Rb_sv_GW at 900 eV": 21.0}}, {"distance_Å": 1.2, "all_electrons_eV": 40.58, "VASP_eV": {"Na and Rb_pv at 400 eV": 10.57, "Na_pv and Rb_sv at 400 eV": 49.12, "Na_sv_GW and Rb_sv_GW at 900 eV": 45.58}, "error_in_%": {"Na and Rb_pv at 400 eV": -74.0, "Na_pv and Rb_sv at 400 eV": 21.0, "Na_sv_GW and Rb_sv_GW at 900 eV": 12.3}}, {"distance_Å": 1.3, "all_electrons_eV": 28.94, "VASP_eV": {"Na and Rb_pv at 400 eV": 10.09, "Na_pv and Rb_sv at 400 eV": 33.37, "Na_sv_GW and Rb_sv_GW at 900 eV": 30.55}, "error_in_%": {"Na and Rb_pv at 400 eV": -65.2, "Na_pv and Rb_sv at 400 eV": 15.3, "Na_sv_GW and Rb_sv_GW at 900 eV": 5.6}}, {"distance_Å": 1.4, "all_electrons_eV": 20.55, "VASP_eV": {"Na and Rb_pv at 400 eV": 9.12, "Na_pv and Rb_sv at 400 eV": 22.56, "Na_sv_GW and Rb_sv_GW at 900 eV": 20.93}, "error_in_%": {"Na and Rb_pv at 400 eV": -55.6, "Na_pv and Rb_sv at 400 eV": 9.8, "Na_sv_GW and Rb_sv_GW at 900 eV": 1.9}}, {"distance_Å": 1.5, "all_electrons_eV": 14.56, "VASP_eV": {"Na and Rb_pv at 400 eV": 7.865, "Na_pv and Rb_sv at 400 eV": 15.41, "Na_sv_GW and Rb_sv_GW at 900 eV": 14.69}, "error_in_%": {"Na and Rb_pv at 400 eV": -46.0, "Na_pv and Rb_sv at 400 eV": 5.8, "Na_sv_GW and Rb_sv_GW at 900 eV": 0.9}}, {"distance_Å": 1.6, "all_electrons_eV": 10.34, "VASP_eV": {"Na and Rb_pv at 400 eV": 6.547, "Na_pv and Rb_sv at 400 eV": 10.71, "Na_sv_GW and Rb_sv_GW at 900 eV": 10.51}, "error_in_%": {"Na and Rb_pv at 400 eV": -36.7, "Na_pv and Rb_sv at 400 eV": 3.6, "Na_sv_GW and Rb_sv_GW at 900 eV": 1.7}}, {"distance_Å": 1.8, "all_electrons_eV": 5.319, "VASP_eV": {"Na and Rb_pv at 400 eV": 4.223, "Na_pv and Rb_sv at 400 eV": 5.459, "Na_sv_GW and Rb_sv_GW at 900 eV": 5.51}, "error_in_%": {"Na and Rb_pv at 400 eV": -20.6, "Na_pv and Rb_sv at 400 eV": 2.6, "Na_sv_GW and Rb_sv_GW at 900 eV": 3.6}}, {"distance_Å": 2.0, "all_electrons_eV": 2.853, "VASP_eV": {"Na and Rb_pv at 400 eV": 2.57, "Na_pv and Rb_sv at 400 eV": 2.927, "Na_sv_GW and Rb_sv_GW at 900 eV": 2.955}}]}, "run_times": ["a free atom's levels in PySCF, in r²SCAN and then Hartree–Fock, to choose its frozen core, 2 runs (1 atoms): 3 to 5 s each on 16 vCPUs (AMD EPYC).", "all-electron runs of a free atom in PySCF: a search of its configurations in r²SCAN, and then LDA, PBE0, ωB97M-V, Hartree–Fock, MP2 and CCSD(T), 2 runs (1 atoms): 14 to 52 s each on 16 vCPUs (AMD EPYC).", "all-electron runs of the pair at each distance in PySCF: a search of its configurations in r²SCAN, and then LDA, PBE0, ωB97M-V, Hartree–Fock, MP2 and CCSD(T) (2 atoms): 3,985 s on 32 vCPUs (AMD EPYC).", "a search of the pair's configurations, in all-electron Hartree–Fock in PySCF (2 atoms): 299 s on 16 vCPUs (Intel Xeon).", "all-electron r²SCAN single points without spin in PySCF, of the pair and its atoms (2 atoms): 56 s on 16 vCPUs (AMD EPYC)."]}